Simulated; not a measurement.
{"formula": "Na4Nd3TmS8", "space_group": "R-3m", "property": "relaxed structure and formation energy", "method": {"name": "r²SCAN", "program": "our DFT code", "known_error": "On compounds of trivalent lanthanides with 4f in the core in our tests, it missed measured volumes by 1.5% and five formation enthalpies by 0.1 eV per atom on average. Its competing phases and elements may have used any of our builds. Put on one zero, their energies agreed within 0.13 meV per atom in nine of ten, but about one magnetic run in fifty ended in another state."}, "notes": ["A learned potential took the relaxation's first steps, and DFT finished it. No distortion of lower symmetry was looked for, except any that an order of spins or orbitals brings, so the crystal may be unstable against one.", "The hull is built from a list of measured and predicted phases of these elements, in the same method. Most of those were relaxed by a learned potential and then loosely by DFT, which in a few left the potential's cell as it was.", "A label such as Na1 counts that element's sites, in the structure's order.", "The formation energy is relative to bcc Na, double hcp Nd, hcp Tm (taken without spin, though weak 5d moments would lower that metal by about 25 meV per atom in r²SCAN with 4f frozen) and orthorhombic S₈.", "Our list of phases has no other structure of this formula, so none was compared.", "Nd and Tm are calculated as trivalent, with their 4f electrons held in the core, so those moments and levels are left out. Their PAW files are pslibrary's, regenerated with an added f projector that was set by agreement with VASP.", "Holding 4f in the core leaves false steps in formation energy from one lanthanide to the next. The energy above the hull mostly cancels these steps. A frozen 4f shell overstates the lanthanides' contraction. In our r²SCAN tests against measured cells, insulators' volumes were typically 2% too large with Pr or Nd and 1 to 2% too small with Dy to Tm, against 0.5% too large with Y, La or Lu. Tm's empty 4f level may really lie below the conduction band, and narrow the gap.", "The gap in r²SCAN is usually too narrow, unless a real 4f level lies inside it."], "caution": "Some of these results are doubtful; see the notes after them.", "structure": {"cell": {"a": 8.144, "c": 19.919}, "sites": [["Na", "3a", 0, 0, 0], ["Na", "9e", 0.5, 0, 0], ["Nd", "9d", 0.5, 0, 0.5], ["Tm", "3b", 0, 0, 0.5], ["S", "6c", 0, 0, 0.2457], ["S", "18h", 0.1611, 0.8389, 0.5771]], "relaxed_in": "r²SCAN", "before_relaxation": {"source": "a calculated one from the Alexandria database", "space_group": "R-3m", "cell": {"a": 8.167, "c": 20.079}, "sites": [["Na", "3a", 0, 0, 0], ["Na", "9e", 0.5, 0, 0], ["Nd", "9d", 0.5, 0, 0.5], ["Tm", "3b", 0, 0, 0.5], ["S", "6c", 0, 0, 0.2449], ["S", "18h", 0.1615, 0.8385, 0.5765]]}}, "values": {"formation_energy_eV_per_atom": -2.091, "energy_above_hull_meV_per_atom": 8, "band_gap_eV": 2.51, "density_g_per_cm3": 4.14, "volume_Å3_per_atom": 23.84, "magnetic_order_without_4f_moments": "none", "dimensions_of_bonding": 3, "is_polar": false, "nearest_neighbours_Å": {"Tm–S": 2.74, "Nd–S": 2.83, "Na–S": 2.92}, "neighbours": {"Na1": "6 S at 3.01 Å [NaS₆ octahedron]", "Na2": "6 S (4 at 2.92 and 2 at 2.93 Å) [NaS₆ octahedron, angles 85 to 95°]", "Nd": "6 S (2 at 2.83 and 4 at 2.84 Å) [NdS₆ octahedron, angles 84 to 96°]", "Tm": "6 S at 2.74 Å [TmS₆ octahedron]", "S1": "3 Nd at 2.83 Å and 3 Na at 2.93 Å", "S2": "1 Tm at 2.74 Å, 2 Nd at 2.84 Å and 3 Na (2 at 2.92 and 1 at 3.01 Å)"}, "lowest_mixture_of_other_formulas": [{"formula": "NaNdS2", "space_group": "R-3m", "share_of_atoms": 0.75, "formation_energy_eV_per_atom": -2.081, "structure_is_from": "the Materials Project"}, {"formula": "NaTmS2", "space_group": "R-3m", "share_of_atoms": 0.25, "formation_energy_eV_per_atom": -2.156, "structure_is_from": "the Materials Project"}], "energy_above_that_mixture_meV_per_atom": 8}, "notes_on_the_results": {"notes": ["Through its 6 S, Na1 shares edges with 6 Na and 6 Nd, and corners with 6 Tm. Through its 6 S, Na2 shares edges with 6 Na, 4 Nd and 2 Tm, and corners with 6 Nd. Through its 6 S, Nd shares edges with 6 Na, 4 Nd and 2 Tm, and corners with 6 Na. Through its 6 S, Tm shares edges with 6 Na and 6 Nd, and corners with 6 Na.", "No moments survive from a start with parallel spins.", "Whether the band gap is direct is left open, since the calculated cell is nearly 4 copies of a smaller one, whose bands it folds together."]}, "run_times": {"relaxation_and_ground_state": ["The learned potential PET-OMat, first guess at the structure, which DFT may not use (16 atoms): 14 s on 4 vCPUs (AMD EPYC).", "Our DFT code, r²SCAN single point, 2 runs (16 atoms): 16 s (3×3×3 k-mesh, spin-polarised) and 25 s (5×5×5 k-mesh) on 4 vCPUs (Intel Xeon).", "Our DFT code, r²SCAN relaxation (16 atoms, 3×3×3 k-mesh, 6 steps): 25 s on 4 vCPUs (Intel Xeon).", "Our DFT code, r²SCAN single point with band energies (16 atoms, 3×3×3 k-mesh, bands at 35 k-points): 10 s on 16 vCPUs (Intel Xeon).", "Our DFT code, r²SCAN single point with band energies (16 atoms, 3×3×3 k-mesh, bands at 3 k-points): 12 s on 4 vCPUs (Intel Xeon).", "Together these used 8.8 vCPU-minutes."]}}